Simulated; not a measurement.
{"formula": "MgAl2B28", "space_group": "P1", "property": "orbital make-up of the electronic states", "method": {"name": "r²SCAN, with Löwdin's projections of the states", "program": "our DFT code", "known_error": "In our tests on 61 crystals, our DFT code and VASP agreed within 0.05 eV on a centre and 1 point on a share nine times in ten, but another choice of orbitals often changes a share by 10 to 60% of itself, and typically moves a centre by 0.1 eV, or by 0.3 for an early metal's d and 0.7 for a metal's p."}, "notes": ["Our DFT code projects the states on free atoms' orbitals, made orthogonal by Löwdin's method, and our own script averages over energy, so counts and shares are approximate.", "A shell's centre is the mean energy of the middle 80% of its filled states, over all its element's atoms, and its marks are the means around their 10% and 90% points. Its count includes its share of the bonds, so a formally empty shell has one too.", "Energies are from the valence-band top, and states are counted down to −17 eV. A shell may have gaps between its marks, so its centre is a mean and needn't be a level. Weight in a distant band can pull a mark far out, and the centre too.", "The shares of the highest filled and the lowest empty state are means over any states that are degenerate with them. Those within 0.3 eV can differ, since a flatter band nearby can outweigh that state.", "The rest of the states lies in shells that aren't named, such as most elements' outer s, or in no orbital, as between the atoms. Most metals' empty p shells aren't projected on, so their neighbours' counts and shares take in part of that weight."], "caution": "The crystal's structure or ground state is in some doubt; see the notes after the results.", "structure": {"cell": {"a": 7.159, "b": 7.16, "c": 10.931, "alpha": 101.39, "beta": 102.52, "gamma": 111.38}, "sites": [["Mg", "1a", -0.0048, -0.0004, -0.0035], ["Mg", "1a", 0.4899, 0.2032, 0.2805], ["Al", "1a", 0.0111, 0.6215, 0.3887], ["Al", "1a", 0.2978, 0.6463, 0.6563], ["Al", "1a", 0.7198, 0.5914, 0.125], ["Al", "1a", 0.9558, 0.2638, 0.6966], ["B", "1a", 0.0377, 0.5257, 0.1832], ["B", "1a", 0.0406, 0.3854, 0.0303], ["B", "1a", 0.041, 0.6471, 0.0556], ["B", "1a", 0.115, 0.9751, 0.3083], ["B", "1a", 0.1177, 0.2132, 0.2801], ["B", "1a", 0.123, 0.9885, 0.4757], ["B", "1a", 0.1291, 0.3705, 0.4334], ["B", "1a", 0.1327, 0.2359, 0.5525], ["B", "1a", 0.1949, 0.575, 0.8151], ["B", "1a", 0.1987, 0.807, 0.2247], ["B", "1a", 0.2, 0.3859, 0.1881], ["B", "1a", 0.207, 0.8427, 0.5659], ["B", "1a", 0.2108, 0.5757, 0.9749], ["B", "1a", 0.2277, 0.011, 0.8429], ["B", "1a", 0.2755, 0.214, 0.437], ["B", "1a", 0.2922, 0.382, 0.7179], ["B", "1a", 0.2938, 0.6489, 0.3065], ["B", "1a", 0.3032, 0.8366, 0.0924], ["B", "1a", 0.3069, 0.4189, 0.0554], ["B", "1a", 0.3073, 0.6424, 0.4668], ["B", "1a", 0.3692, 0.851, 0.8514], ["B", "1a", 0.3713, 0.9903, 0.727], ["B", "1a", 0.3823, 0.2391, 0.8052], ["B", "1a", 0.3845, 0.0118, 0.0018], ["B", "1a", 0.3902, 0.2514, 0.9717], ["B", "1a", 0.4594, 0.5778, 0.2244], ["B", "1a", 0.4628, 0.8367, 0.25], ["B", "1a", 0.4661, 0.7002, 0.094], ["B", "1a", 0.5331, 0.5186, 0.6842], ["B", "1a", 0.5377, 0.3847, 0.5287], ["B", "1a", 0.5432, 0.646, 0.5548], ["B", "1a", 0.6092, 0.9683, 0.8084], ["B", "1a", 0.6191, 0.9813, 0.9754], ["B", "1a", 0.6215, 0.2082, 0.7807], ["B", "1a", 0.6293, 0.2329, 0.0526], ["B", "1a", 0.632, 0.3712, 0.9298], ["B", "1a", 0.6926, 0.8011, 0.7245], ["B", "1a", 0.695, 0.3836, 0.6862], ["B", "1a", 0.6978, 0.5815, 0.3142], ["B", "1a", 0.7044, 0.8361, 0.0621], ["B", "1a", 0.7116, 0.579, 0.4753], ["B", "1a", 0.7253, 0.0088, 0.3413], ["B", "1a", 0.7751, 0.2102, 0.9387], ["B", "1a", 0.7873, 0.643, 0.8057], ["B", "1a", 0.7961, 0.3825, 0.2155], ["B", "1a", 0.8018, 0.4165, 0.5556], ["B", "1a", 0.802, 0.6417, 0.9642], ["B", "1a", 0.806, 0.8415, 0.5966], ["B", "1a", 0.8716, 0.8542, 0.3462], ["B", "1a", 0.8725, 0.9852, 0.2238], ["B", "1a", 0.881, 0.2345, 0.3044], ["B", "1a", 0.8837, 0.0099, 0.4992], ["B", "1a", 0.8867, 0.2468, 0.4712], ["B", "1a", 0.958, 0.5808, 0.7249], ["B", "1a", 0.9616, 0.8387, 0.751], ["B", "1a", 0.9668, 0.6983, 0.5973]], "relaxed_in": "r²SCAN", "starting_structure": "a calculated one from the Materials Project"}, "values": {"filled_shells": {"Al 3p": {"electrons_per_atom": 1.3, "centre_eV": -7.78, "lower_mark_eV": -13.5, "upper_mark_eV": -2.6}, "B 2p": {"electrons_per_atom": 2.5, "centre_eV": -4.94, "lower_mark_eV": -11.3, "upper_mark_eV": -1.2}}, "shares_within_0.3_eV_of_the_valence_band_top_percent": {"B 2p": 93, "Al 3p": 1, "the rest": 6}, "shares_within_0.3_eV_of_the_conduction_band_bottom_percent": {"B 2p": 49, "Al 3p": 15, "the rest": 37}, "shares_of_the_highest_filled_state_percent": {"B 2p": 95, "Al 3p": 1, "the rest": 4}, "shares_of_the_lowest_empty_state_percent": {"B 2p": 50, "Al 3p": 14, "the rest": 36}}, "ground_state": {"method": "r²SCAN", "program": "our DFT code", "energy_above_hull_meV_per_atom": 0, "magnetic_order": "none"}, "notes_on_the_results": {"notes": ["The remaining notes are on the crystal's structure and ground state.", "Learned potentials relaxed some other structures of this formula and put them higher, and DFT didn't calculate them, so one may still be lower.", "At its size, the gap in r²SCAN is typically 20 to 40% too narrow, by our tests, and can be under half the real one."]}, "run_times": {"this_property": ["Our DFT code, r²SCAN single point with density of states (62 atoms, 48 k-points, 486-point k-mesh for the density of states): 7.5 min on 16 vCPUs (AMD EPYC)."]}}